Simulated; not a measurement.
{"formula": "La2ZnIrO6", "space_group": "P2_1/c", "property": "magnetic ordering temperature, exchange couplings and magnons", "method": {"name": "r²SCAN fit to collinear orders' energies, with a classical Monte Carlo", "program": "The DFT code and UppASD 6.0.2", "known_error": "On insulators in our tests, it came within a quarter of the measured ordering temperature for 8 of 17, and was mostly too high."}, "notes": ["These values belong to the calculated collinear order, which may well not be the real one, and another order would have others.", "The couplings are from the energies of collinear orders, with the relaxed crystal held. 17 runs were made, in cells of up to 40 atoms. The k-meshes have 36 to 72 points.", "The Curie–Weiss temperature is much rougher than an ordering temperature, and can have the wrong sign where couplings compete.", "With the same couplings, quantum spins S would have mean-field and Curie–Weiss temperatures (S + 1)/S times as large as these classical ones.", "The values leave out spin–orbit coupling.", "The remaining notes are on the crystal's structure and ground state.", "The ground state's two gaps alone don't show whether spin–orbit coupling has inverted the bands.", "The magnetic orders were compared without spin–orbit coupling, which is strong on Ir, and can change which is lowest.", "r²SCAN can choose the wrong magnetic order, or give one to a crystal that really has none."], "caution": "Some of these results are doubtful; see the notes after them.", "values": {"curie_temperature_K": null}, "structure": {"cell": {"a": 5.592, "b": 5.72, "c": 9.633, "beta": 125.12}, "sites": [["La", "4e", 0.2349, 0.0521, 0.7487], ["Zn", "2a", 0, 0, 0], ["Ir", "2d", 0.5, 0, 0.5], ["O", "4e", 0.1552, 0.2053, 0.4515], ["O", "4e", 0.2586, 0.7132, 0.4544], ["O", "4e", 0.3429, 0.0192, 0.2543]], "relaxed_in": "r²SCAN", "starting_structure": "a calculated one from the Materials Project"}, "measured": ["The measured magnetic order is antiferromagnetic, canted, with a net moment, at 1.8 K, by neutron diffraction, on a powder (Guo et al., arXiv:2102.01276, 2021).", "The measured Néel temperature is 7.5 K (quoted by Aczel et al., arXiv:1507.07920, 2015).", "A real order can be non-collinear, or repeat over a longer distance than any of the few arrangements that are calculated."], "ground_state": {"method": "r²SCAN", "program": "dft", "energy_above_hull_meV_per_atom": 12, "magnetic_order": "ferromagnetic", "kind_of_order_is_decided_in_this_method": false}, "notes_on_the_results": {"notes": ["The fit is too poor for any of the figures below to be given as a value. Such a misfit comes from couplings of more than two spins, from orbitals that are filled differently in different orders, or from longer couplings than could be fitted.", "They are fitted to E = −Σ J e·e over pairs of unit vectors, so a positive J favours parallel spins. There are 6 couplings, out to 8.0 Å, which take in those of longer bonds. Of the couplings, 1 is too small to tell from none, and taken as none. The fit misses the energies by 0.31 meV per spin, where those energies span 3.9 meV per spin. The spins are Ir 1.0 μB, by the orders' net moments.", "The chief couplings in meV, each with the first atom's number of such neighbours: Ir–Ir +0.33 (2 at 5.60 Å), +0.24 (4 at 5.60 Å), +0.62 (4 at 5.63 Å), +0.32 (2 at 5.72 Å), −0.44 (2 at 7.88 Å).", "All of one atom's couplings add up to: Ir +3.87 meV.", "Cooled in UppASD, the model ends in a spiral with a period of about 67 Å, 0.01 meV per spin below this order. That gain is only 0.5% of the cooled state's energy. In that state the Ir–Ir pairs at 5.60 Å that are parallel in this order have a mean cosine of +0.93, and the Ir–Ir pairs at 7.88 Å that are parallel in this order have a mean cosine of +0.77. That is so near to this order that it counts as the same.", "In a classical Monte Carlo (UppASD) it orders at 9.2 K, against 15 K in mean field. The Curie–Weiss temperature is +15 K.", "Since this order isn't stable in the model, it has no magnons.", "The remaining notes are on the crystal's structure and ground state.", "The magnetic order is undecided, since the lowest states are too close to rank with confidence.", "The gap depends on the order: in r²SCAN and on the same k-points, another state, with opposed spins and no net moment, has a gap that is 0.16 eV wider.", "Without a U, the gap in r²SCAN of a compound with moments on an open d shell can be several times too narrow."]}, "run_times": {"this_property": ["r²SCAN single point, 17 runs (spin-polarised): from 12 s (20 atoms, 72 k-points) to 84 s (40 atoms, 36 k-points) on 16 vCPUs, summing to 11 min.", "UppASD, classical Heisenberg Monte Carlo temperature scan with the model's ground state (2 spins and 14 couplings per cell, supercells of some thousands of spins): 63 s on 16 vCPUs (AMD EPYC).", "Together these used 3.2 vCPU-hours."]}}